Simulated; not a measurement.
{"formula": "C8H14N4O6P2", "space_group": "P-1", "property": "orbital make-up of the electronic states", "method": {"name": "r²SCAN+rVV10, with Löwdin's projections of the states", "program": "our DFT code", "known_error": "In our tests on 61 crystals, our DFT code and VASP agreed within 0.05 eV on a centre and 1 point on a share nine times in ten, but another choice of orbitals often changes a share by 10 to 60% of itself, and typically moves a centre by 0.1 eV, or by 0.3 for an early metal's d and 0.7 for a metal's p."}, "notes": ["Our DFT code projects the states on free atoms' orbitals, made orthogonal by Löwdin's method, and our own script averages over energy, so counts and shares are approximate.", "A shell's centre is the mean energy of the middle 80% of its filled states, over all its element's atoms, and its marks are the means around their 10% and 90% points. Its count includes its share of the bonds, so a formally empty shell has one too.", "Energies are from the valence-band top, and states are counted down to −12 eV. A shell may have gaps between its marks, so its centre is a mean and needn't be a level. Weight in a distant band can pull a mark far out, and the centre too.", "The shares of the highest filled and the lowest empty state are means over any states that are degenerate with them. Those within 0.3 eV can differ, since a flatter band nearby can outweigh that state.", "The rest of the states lies in shells that aren't named, such as most elements' outer s, or in no orbital, as between the atoms.", "The remaining notes are on the crystal's structure and ground state.", "In a crystal of molecules, the gap in r²SCAN+rVV10 was typically 35 to 45% narrower than by G₀W₀ in our tests."], "caution": "Some of these results are doubtful; see the notes after them.", "structure": {"cell": {"a": 5.362, "b": 9.196, "c": 12.775, "alpha": 94.97, "beta": 97.03, "gamma": 98.75}, "sites": [["C", "2i", 0.0273, 0.2872, 0.2966], ["C", "2i", 0.0232, 0.7512, 0.5189], ["C", "2i", 0.0829, 0.6848, 0.6117], ["C", "2i", 0.1573, 0.1542, 0.4881], ["C", "2i", 0.2017, 0.1912, 0.3035], ["C", "2i", 0.2437, 0.0892, 0.8177], ["C", "2i", 0.2652, 0.1262, 0.3973], ["C", "2i", 0.3602, 0.2423, 0.8742], ["H", "2i", 0.0197, 0.6615, 0.7748], ["H", "2i", 0.0184, 0.3185, 0.8299], ["H", "2i", 0.0375, 0.2643, 0.9491], ["H", "2i", 0.1265, 0.0252, 0.8673], ["H", "2i", 0.1225, 0.1002, 0.7446], ["H", "2i", 0.1914, 0.7171, 0.3691], ["H", "2i", 0.2103, 0.1081, 0.5611], ["H", "2i", 0.207, 0.4308, 0.9291], ["H", "2i", 0.2927, 0.1657, 0.2345], ["H", "2i", 0.3016, 0.0255, 0.0432], ["H", "2i", 0.3174, 0.5119, 0.6336], ["H", "2i", 0.4048, 0.0522, 0.3974], ["H", "2i", 0.3941, 0.0283, 0.7983], ["H", "2i", 0.4204, 0.4459, 0.1166], ["P", "2i", 0.4519, 0.7737, -0.0026], ["P", "2i", 0.4654, 0.6511, 0.2185], ["O", "2i", 0.239, 0.8568, 0.0192], ["O", "2i", 0.2763, 0.7402, 0.2595], ["O", "2i", 0.3049, 0.509, 0.1499], ["O", "2i", 0.3471, 0.1369, 0.0631], ["O", "2i", 0.3287, 0.3861, 0.7023], ["O", "2i", 0.3758, 0.6225, 0.9367], ["N", "2i", 0.145, 0.3215, 0.8987], ["N", "2i", 0.1664, 0.696, 0.4485], ["N", "2i", 0.2512, 0.5941, 0.5868], ["N", "2i", 0.2999, 0.6014, 0.4894]], "relaxed_in": "r²SCAN+rVV10", "starting_structure": "a measured one from the Crystallography Open Database"}, "values": {"filled_shells": {"C 2p": {"electrons_per_atom": 2.9, "centre_eV": -4.44, "lower_mark_eV": -9.3, "upper_mark_eV": -0.6}, "H 1s": {"electrons_per_atom": 0.6, "centre_eV": -6.04, "lower_mark_eV": -10.1, "upper_mark_eV": -2.9}, "P 3p": {"electrons_per_atom": 1.3, "centre_eV": -5.15, "lower_mark_eV": -8.9, "upper_mark_eV": -2.5}, "O 2p": {"electrons_per_atom": 5.0, "centre_eV": -2.66, "lower_mark_eV": -6.9, "upper_mark_eV": -0.7}, "N 2p": {"electrons_per_atom": 3.4, "centre_eV": -6.03, "lower_mark_eV": -10.4, "upper_mark_eV": -1.8}}, "shares_within_0.3_eV_of_the_valence_band_top_percent": {"C 2p": 66, "O 2p": 17, "N 2p": 14, "H 1s": 1, "the rest": 2}, "shares_within_0.3_eV_of_the_conduction_band_bottom_percent": {"N 2p": 59, "C 2p": 38, "the rest": 3}, "shares_of_the_highest_filled_state_percent": {"C 2p": 74, "N 2p": 21, "O 2p": 4, "the rest": 1}, "shares_of_the_lowest_empty_state_percent": {"N 2p": 59, "C 2p": 37, "the rest": 3}}, "ground_state": {"method": "r²SCAN+rVV10", "program": "our DFT code", "energy_above_hull_meV_per_atom": 205, "magnetic_order": "none"}, "notes_on_the_results": {"notes": ["What a shell has below the lowest energy that is counted, as in the 2s bands of N, O and F, is left out, so its count can be short. That limit may run through a band here, so the marks and centres of H 1s and N 2p may depend on it."]}, "run_times": {"this_property": ["Our DFT code, r²SCAN+rVV10 single point with density of states (68 atoms, 45 k-points, 330-point k-mesh for the density of states): 4.9 min on 16 vCPUs (Intel Xeon)."]}}